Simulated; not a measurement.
{"formula": "Rb2Rh3S4", "space_group": "Fmmm", "property": "band gap", "method": {"name": "HSE06, without phonons or spin–orbit coupling", "program": "dft", "known_error": "In our one test on a magnet of a 4d or 5d metal HSE06's gap was about 2 eV wider than the measured one, and in 44 magnetic insulators of 3d metals it missed by 0.7 eV on average."}, "notes": ["Whether the gap is direct is judged in the zone of the magnetic cell, which is twice as large as the crystal's primitive cell and folds its bands.", "An atomic sphere holds only a third to three quarters of a 4d or 5d ion's spin.", "The remaining notes are on the crystal's structure and ground state.", "r²SCAN can choose the wrong magnetic order, or give one to a crystal that really has none."], "caution": "Some of these results are doubtful; see the notes after them.", "values": {"band_gap_eV": 1.24, "gap_type": "indirect", "least_direct_gap_eV": 1.66, "sizes_of_the_largest_moments_within_atomic_spheres_μB": {"Rh": 0.73, "S": 0.12}}, "structure": {"cell": {"a": 6.011, "b": 10.294, "c": 13.989}, "sites": [["Rb", "8i", 0, 0, 0.342], ["Rh", "4a", 0, 0, 0], ["Rh", "8e", 0.25, 0.25, 0], ["S", "16m", 0, 0.1669, 0.1123]], "relaxed_in": "r²SCAN", "starting_structure": "a calculated one from the Alexandria database"}, "ground_state": {"method": "r²SCAN", "program": "dft", "energy_above_hull_meV_per_atom": 0, "band_gap_eV": 0.24, "magnetic_order": "antiferromagnetic", "kind_of_order_is_decided_in_this_method": false}, "notes_on_the_results": {"notes": ["HSE06's state is the lower of two that were found with the d or f orbitals filled differently, by 60 meV per atom.", "HSE06 can hold up moments and open a false gap in a compound of a 4d or 5d metal that is really a metal, as many ruthenates and molybdates are.", "The remaining notes are on the crystal's structure and ground state.", "The magnetic order is undecided, since the lowest states are too close to rank with confidence.", "Calculated moments can open a gap as narrow as this crystal's in one that is really a metal, as r²SCAN's do in TaSe₂, though a real gap may also be wider.", "The ground state leaves out spin–orbit coupling, which is strong on Rh, and can change or remove the moments, and with them the order and any gap."]}, "run_times": {"this_property": ["HSE06 single point with band energies (18 atoms, 24 k-points, bands at 4 k-points, spin-polarised): 14 min on 16 vCPUs (Intel Xeon).", "PBEsol+U single point, 2 runs (18 atoms, 12 k-points, spin-polarised): 13 s each on 4 vCPUs (Intel Xeon).", "PBEsol+U search for the lowest filling of the orbitals (18 atoms, 12 k-points, spin-polarised, light settings): 24 s on 4 vCPUs (Intel Xeon).", "HSE06 single point with band energies, 6 runs (18 atoms, 24 k-points, spin-polarised): from 53 s (bands at 4 k-points) to 85 s (bands at 17 k-points) on 32 vCPUs (Intel Xeon), summing to 7.0 min.", "Together these used 7.6 vCPU-hours."]}}